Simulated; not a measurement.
{"title": "PH₂* → PH* + H*, at two bonded surface atoms (Ga–PH₂ and Sb–H) on GaSb(110)", "sort": "decomposition of an adsorbed fragment", "process": "epitaxy on GaSb from the vapour, or its doping, pretreatment or contamination", "equation": "PH₂* → PH* + H*", "surface": "GaSb(110): unreconstructed, and the face of cleavage rather than the usual one of growth. It is clean but for the reacting site. The site is two bonded surface atoms (Ga and Sb), of which the first bears PH₂ and the second H. In the equation, * marks a group on the surface.", "series": [{"series": "decomposition of an adsorbed fragment, as the crystal changes (reaction: PH₂* → PH* + H*; face: (110); cover of the other sites: none; site: two bonded surface atoms; other atom's group: H)", "what_changes": "the crystal", "here": "GaSb, at two bonded surface atoms (Ga–PH₂ and Sb–H)"}, {"series": "decomposition of an adsorbed fragment, as the reaction changes (crystal: GaSb; face: (110); cover of the other sites: none; site: two bonded surface atoms; other atom's group: H)", "what_changes": "the reaction", "here": "PH₂* → PH* + H*, at two bonded surface atoms (Ga–PH₂ and Sb–H)"}], "method": {"slab": "The slab has 5 atomic layers, and was built at the bulk's r²SCAN+rVV10 lattice constants. Its lowest layer is held, as is the underside's ending of H. The top's reconstruction and cover were chosen, and weren't tested against others. For this record DFT relaxed all but the 24 held atoms of the slab's 76 (Ga₃₀Sb₃₀PH₁₅), in a periodic cell of 12.95 by 12.21 Å at 90° (1.58 nm²) that is 25 Å high.", "dft": "Plane-wave PAW DFT in our DFT code, with a cutoff of 510 eV (around which the plane waves fade out), a 2×2 mesh of k-points shifted from Γ by 0.5 and 0.5 of a step, Gaussian smearing of 0.02 eV and a dipole correction. Structures were converged on r²SCAN+rVV10's own forces, to 0.03 eV/Å unless a doubt says otherwise, by our optimiser, in which a learned potential only chooses the next point. Each energy is then a single point with a search for lower electronic states, magnetic ones included. The values in HSE06-D3(BJ), rev-vdW-DF2 and RPBE are such single points on r²SCAN+rVV10's structures, and not those methods' own minima or saddles. RPBE has no dispersion term, so can put a state that dispersion binds, as it does a large adsorbed molecule, far too high.", "search": "Paths were searched with the potential PET-MAD (PET-MAD-S 1.6, learned from r²SCAN without spin), with D3(BJ) added. From 11 choices of reacting atoms it relaxed 95 poses with the bonds half made, tried to climb from 17 of them to saddles, and drove the bonds from 10 other starts, and found 17 paths, repeats included. The choices were of these sorts: the group's H moves to a surface Sb atom that is bonded to its site, and its P atom bonds to a surface Sb atom that is bonded to its site; the group's H moves to a surface Sb atom that is bonded to its site, and its P atom bonds to a surface Ga atom that is two bonds from its site; the group's H moves to a surface Sb atom that is three or more bonds from its site, and its P atom bonds to a surface Sb atom that is bonded to its site; the group's H moves to a surface Sb atom that is three or more bonds from its site, and its P atom bonds to a surface Ga atom that is two bonds from its site; the group's H moves to a surface Ga atom that is two bonds from its site, and its P atom bonds to a surface Sb atom that is bonded to its site. 6 of the lowest paths were then tried in DFT. The record gives one that runs downhill from the gas if there is one, and otherwise the lowest, preferring those without side reactions. Each saddle has a negative curvature in DFT, and was followed down on both sides. A lower path, or another reaction altogether, may exist.", "zero_point_terms": "They are harmonic, from the vibrations of 13 atoms at and around the reacting bonds, with all the others held. Each is for r²SCAN+rVV10's own states, and needn't suit a method whose value is between others. ", "warnings": "The optimiser's points go through the program's interface for dynamics, which can warn of a trajectory's energy whenever the search jumps to an unrelated structure. A real change of electronic state at a given structure shows against its single point, and is then listed as a doubt."}, "known_errors": ["This sort of step missed our check against measurements. Against a barrier that we estimated from the measured lifetime of SiH₃ on Si(001) and an assumed prefactor, with zero-point terms added and the lowest of our mechanisms, r²SCAN+rVV10 was 0.34 eV too low (36% of its size). On the same structures the error was 0.34 eV (37%) in HSE06-D3(BJ), 0.53 eV (56%) in rev-vdW-DF2, 0.40 eV (43%) in RPBE.", "In 94 random steps of this kind, a second search with two to four times the tries found a path more than 0.1 eV lower, or one with no barrier, in 6, where barriers averaged 1.0 eV. Six slower ones hadn't ended, and neither search can find a mechanism that wasn't among its routes.", "On our structures, mostly of non-metals, VASP's single points repeated 133 of r²SCAN+rVV10's barriers to 0.008 eV on average (1% of their mean size), and 159 reaction energies to 0.012 eV (1%). A finer k-mesh moved such values by under 0.01 eV on average (under 1%), and by 0.17 eV at most.", "Energies are electronic ones, extrapolated to no smearing, with no zero-point, thermal or entropy terms and no spin–orbit coupling. They hold for this slab and coverage, and the slab's size wasn't varied for this case."], "doubts": ["Some of these results are doubtful; see the notes after them."], "reacting_bonds": {"site_and_mechanism": "the group's H moves to a surface Sb atom that is three or more bonds from its site, and its P atom bonds to a surface Ga atom that is two bonds from its site", "bonds_to_form": ["H75–Sb10", "P74–Ga7"], "bonds_to_break": ["P74–H75"]}, "outcome": "One saddle was found on the path.", "values": [{"quantity": "barrier", "definition": "The energy of the saddle less that of the surface before the step.", "eV": {"r²SCAN+rVV10": 1.77, "HSE06-D3(BJ)": 1.81, "rev-vdW-DF2": 1.56, "RPBE": 1.73}, "agreement": "The slab's 3 methods with dispersion span 0.25 eV, or 14% of r²SCAN+rVV10's value.", "zero_point_term_to_add_eV": {"r²SCAN+rVV10": -0.09}}, {"quantity": "reverse barrier", "definition": "The energy of the saddle less that of the path's end.", "eV": {"r²SCAN+rVV10": 0.15, "HSE06-D3(BJ)": 0.18, "rev-vdW-DF2": 0.17, "RPBE": 0.19}, "agreement": "The slab's 3 methods with dispersion span 0.03 eV, or 20% of r²SCAN+rVV10's value.", "zero_point_term_to_add_eV": {"r²SCAN+rVV10": -0.06}}, {"quantity": "reaction energy", "definition": "The energy of the path's end less that of the surface before the step. It's negative where the step releases energy. The product is the minimum in which this path ends, and may not be the lowest.", "eV": {"r²SCAN+rVV10": 1.63, "HSE06-D3(BJ)": 1.63, "rev-vdW-DF2": 1.39, "RPBE": 1.54}, "agreement": "The slab's 3 methods with dispersion agree on the sign, and span 0.24 eV, or 15% of r²SCAN+rVV10's value. RPBE, without dispersion, has the same sign as r²SCAN+rVV10.", "zero_point_term_to_add_eV": {"r²SCAN+rVV10": -0.04}}, {"quantity": "reaction energy to the lowest product found", "definition": "The same equation's energy, to the lowest product of a separate search over sites and conformers, which was built by rule and relaxed by DFT. No path to that product was calculated. This case's series take this value. Its route or site, before it relaxed: with the group's P atom in the trough, on three atoms of the surface. In it Ga2 is bonded to H76, Sb10, Sb14 and Sb11; Ga8 is bonded to P74, Sb5 and Sb20; Ga9 is bonded to Sb6, Sb5 and Sb21; Sb11 is bonded to P74, Ga23, Ga3 and Ga2; P74 is bonded to H75, Ga8 and Sb11; H76 is bonded to Ga2.", "eV": {"r²SCAN+rVV10": 0.45, "HSE06-D3(BJ)": 0.47, "rev-vdW-DF2": 0.41, "RPBE": 0.48}, "agreement": "The slab's 3 methods with dispersion agree on the sign, and span 0.06 eV, or 13% of r²SCAN+rVV10's value. RPBE, without dispersion, has the same sign as r²SCAN+rVV10."}], "rate_constants": {"about": "log₁₀ of rates in s⁻¹ over one saddle at one site, by harmonic transition-state theory. Each takes its method's energies, and r²SCAN+rVV10's quantum vibrations of the atoms that the zero-point terms cover, with those under 50 cm⁻¹ raised to that. The spread is that of the methods with dispersion. It isn't the whole error, since tunnelling, other paths, anharmonic motion and the other atoms' entropy are left out. None is given where a barrier is too low for the theory, or from a molecule that the method binds by under 3kT. They haven't been checked against measurements, and aren't rates of growth or etching.", "tables": [{"of": "From the surface before the step over the saddle. ", "rates": [{"celsius": 400, "log10_per_second": {"r²SCAN+rVV10": -0.8, "HSE06-D3(BJ)": -1.1, "rev-vdW-DF2": 0.8, "RPBE": -0.5}, "spread_in_decades": 1.9}, {"celsius": 550, "log10_per_second": {"r²SCAN+rVV10": 1.5, "HSE06-D3(BJ)": 1.3, "rev-vdW-DF2": 2.8, "RPBE": 1.8}, "spread_in_decades": 1.5}, {"celsius": 700, "log10_per_second": {"r²SCAN+rVV10": 3.1, "HSE06-D3(BJ)": 2.9, "rev-vdW-DF2": 4.2, "RPBE": 3.4}, "spread_in_decades": 1.3}]}, {"of": "Backwards from the path's end over the saddle.", "rates": [{"celsius": 400, "log10_per_second": {"r²SCAN+rVV10": 12.0, "HSE06-D3(BJ)": 11.8, "rev-vdW-DF2": 11.8, "RPBE": 11.7}, "spread_in_decades": 0.2}, {"celsius": 550, "log10_per_second": {"r²SCAN+rVV10": 12.1, "HSE06-D3(BJ)": 12.0, "rev-vdW-DF2": 12.0, "RPBE": 11.9}, "spread_in_decades": 0.1}, {"celsius": 700, "log10_per_second": {"r²SCAN+rVV10": 12.3, "HSE06-D3(BJ)": 12.1, "rev-vdW-DF2": 12.1, "RPBE": 12.0}, "spread_in_decades": 0.2}]}]}, "states": {"about": "All of these are r²SCAN+rVV10's, unless a key names another method. An atom's number is its place in the cell, and a bonded neighbour is any atom within about 1.3 times the sum of the covalent radii, which at a saddle can be a mere contact. Energies count from the surface before the step, with any arriving gas far away. An imaginary wavenumber is from DFT's curvature along a direction that the optimiser's model gave, so its size is a lower limit. Stiff vibrations are the harmonic ones above 1300 cm⁻¹, of the atoms around the reacting bonds alone. A slab's gap and edges are those of the whole thin slab at its k-points, surface states and underside included, so they aren't the material's own. Those points omit Γ, so they can overstate even the slab's gap, and serve only to compare states. The dipole is the whole cell's, and is positive where its positive end is on top.", "in_order": [{"state": "the surface before the step", "is": "a minimum", "energy_eV": 0.0, "lengths_Å": {"H75–Sb10": 4.19, "P74–Ga7": 5.45, "P74–H75": 1.42}, "stiff_vibrations_per_cm": [1927, 2357, 2373], "bonded_neighbours_Å": {"Ga7": "Sb6 2.59, Sb19 2.60, Sb4 2.64", "Sb10": "Ga1 2.62, Ga2 2.63, Ga22 2.68", "P74": "H75 1.42, H76 1.42, Ga8 2.36", "H75": "P74 1.42"}, "bader_charges_e": {"Ga7": 0.34, "Sb10": -0.26, "P74": 0.72, "H75": -0.51}, "gap_eV": {"r²SCAN+rVV10": 1.34, "HSE06-D3(BJ)": 1.7}, "band_edges_from_the_vacuum_eV": {"r²SCAN+rVV10": {"highest_filled": -5.03, "lowest_empty": -3.69}, "HSE06-D3(BJ)": {"highest_filled": -5.19, "lowest_empty": -3.49}}, "dipole_e_Å": 0.03}, {"state": "the path's start", "is": "a minimum", "energy_eV": -0.01, "lengths_Å": {"H75–Sb10": 3.26, "P74–Ga7": 2.34, "P74–H75": 1.42}, "other_bonds_since_the_reactants": "Ga8–P74 parted"}, {"state": "the saddle", "is": "a saddle", "energy_eV": 1.77, "lengths_Å": {"H75–Sb10": 1.8, "P74–Ga7": 2.31, "P74–H75": 2.12}, "angles_deg": {"P74–H75–Sb10": 135, "H75–P74–Ga7": 119}, "imaginary_wavenumber_per_cm": 431, "stiff_vibrations_per_cm": [1912, 2340], "bonded_neighbours_Å": {"Ga7": "P74 2.31, Sb19 2.64, Sb6 2.66, Sb4 2.79", "Sb10": "H75 1.80, Ga1 2.63, Ga2 2.67, Ga22 2.68", "P74": "H76 1.43, Ga7 2.31, Sb12 2.85", "H75": "Sb10 1.80"}, "bader_charges_e": {"Ga7": 0.5, "Sb10": -0.14, "P74": -0.02, "H75": -0.12}, "gap_eV": {"r²SCAN+rVV10": 0.87, "HSE06-D3(BJ)": 1.13}, "dipole_e_Å": 0.09, "other_bonds_since_the_reactants": "Sb12–P74 formed, and Ga8–P74 parted"}, {"state": "the path's end", "is": "a minimum", "energy_eV": 1.63, "lengths_Å": {"H75–Sb10": 1.7, "P74–Ga7": 2.33, "P74–H75": 2.98}, "stiff_vibrations_per_cm": [1912, 1944, 2345], "bonded_neighbours_Å": {"Ga7": "P74 2.33, Sb19 2.63, Sb6 2.65, Sb4 2.80", "Sb10": "H75 1.70, Ga1 2.66, Ga2 2.67, Ga22 2.68", "P74": "H76 1.43, Ga7 2.33, Sb12 2.71", "H75": "Sb10 1.70"}, "bader_charges_e": {"Ga7": 0.5, "Sb10": -0.01, "P74": -0.02, "H75": -0.25}, "gap_eV": {"r²SCAN+rVV10": 0.82, "HSE06-D3(BJ)": 1.09}, "dipole_e_Å": 0.04, "other_bonds_since_the_reactants": "Sb12–P74 formed, and Ga8–P74 parted"}]}, "structures": {"about": "Positions in Å of the reacting groups and the atoms that hold them, with the vacuum along +z. The slab is periodic in its plane, so two bonded atoms may be printed a cell apart. The minima and saddles are r²SCAN+rVV10's.", "the path's start": "Ga1 0.00 11.67 15.53; Ga2 4.33 11.67 15.51; Sb4 2.09 4.62 15.87; Sb6 -2.15 4.22 16.30; Ga7 -0.24 6.04 16.12; Sb10 2.17 10.40 16.28; Sb12 -2.16 10.38 16.28; Sb19 -0.03 7.50 13.92; Ga22 2.10 9.08 13.96; P74 -0.22 7.27 18.11; H75 1.09 7.81 17.93; H76 0.25 6.16 18.87", "the saddle": "Ga1 -0.12 11.58 15.57; Ga2 4.65 11.73 15.52; Sb4 2.05 4.67 15.91; Sb6 -2.13 4.33 16.34; Ga7 -0.27 6.21 16.07; Sb10 2.28 10.59 15.96; Sb12 -1.95 9.94 16.47; Sb19 0.03 7.45 13.76; Ga22 2.14 9.03 13.79; P74 0.05 8.10 17.37; H75 1.80 9.27 17.08; H76 -0.58 7.76 18.60", "the path's end": "Ga1 -0.18 11.54 15.62; Ga2 4.73 11.79 15.50; Sb4 2.02 4.69 15.93; Sb6 -2.14 4.33 16.33; Ga7 -0.31 6.24 16.06; Sb10 2.33 10.69 15.85; Sb12 -1.89 9.78 16.52; Sb19 0.03 7.45 13.75; Ga22 2.15 9.01 13.76; P74 -0.08 8.03 17.53; H75 2.44 9.56 17.12; H76 -1.07 7.58 18.46"}, "notes_on_the_results": {"doubts": ["As relaxed, the path's start differs from the surface as it was built and described: it has gained 1 Ga–P bond and has lost 1 Ga–P bond.", "In the lowest product the surface's own Sb4–Ga8 parted too. The equation doesn't show that, and its energy includes it."]}, "run_times": ["relaxations with the learned potential PET-MAD and D3(BJ) (76 atoms): 20 s on 8 vCPUs (AMD EPYC).", "search for the step's paths with the learned potential PET-MAD and D3(BJ) (76 atoms): 1,067 s on 16 vCPUs (AMD EPYC).", "r²SCAN+rVV10 relaxation in our DFT code, with the learned potential PET-MAD choosing the steps, 6 runs (76 atoms): 106 to 419 s each on 16 vCPUs (AMD EPYC 9755, Intel Xeon).", "r²SCAN+rVV10 single point in our DFT code, with a search for lower electronic states, 9 runs (76 atoms): 133 to 358 s each on 16 vCPUs (AMD EPYC, AMD EPYC 9755, Intel Xeon).", "r²SCAN+rVV10 search for saddles and their ends in our DFT code, with the learned potential PET-MAD choosing the steps (76 atoms): 3,733 s on 16 vCPUs (AMD EPYC).", "rev-vdW-DF2 single point in our DFT code, with a search for lower electronic states, 2 runs (76 atoms): 73 to 200 s each on 16 vCPUs (AMD EPYC, AMD EPYC 9755).", "RPBE single point in our DFT code, with a search for lower electronic states, 2 runs (76 atoms): 98 to 153 s each on 16 vCPUs (AMD EPYC 9755, Intel Xeon).", "HSE06-D3(BJ) single point in our DFT code, with a search for lower electronic states (76 atoms): 29 s on one H100.", "rev-vdW-DF2 single points on 2 structures in our DFT code, with a search for lower electronic states (76 atoms): 247 s on 16 vCPUs (AMD EPYC).", "RPBE single points on 2 structures in our DFT code, with a search for lower electronic states (76 atoms): 227 s on 16 vCPUs (AMD EPYC).", "HSE06-D3(BJ) single points on 2 structures in our DFT code, with a search for lower electronic states (76 atoms): 50 s on one H100.", "r²SCAN+rVV10 force constants by finite differences in our DFT code, 3 runs (76 atoms): 1,135 to 3,090 s each on 16 vCPUs (AMD EPYC, Intel Xeon).", "search for the lowest product with the learned potential PET-MAD and D3(BJ) (76 atoms): 227 s on 16 vCPUs (AMD EPYC).", "HSE06-D3(BJ) single point in our DFT code, with a search for lower electronic states (76 atoms): 1,558 s on 16 vCPUs (AMD EPYC 9755).", "ωB97M-V single point in our DFT code, with a search for lower electronic states (76 atoms): 6,052 s on 16 vCPUs (AMD EPYC 9755)."]}